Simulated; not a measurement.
{"property": "hyperfine couplings of a paramagnetic defect, as ESR and ENDOR would see them", "host": "α-quartz SiO₂", "formula": "SiO2", "defect": "B on a site of Si next to B on a site of Si", "symbol": "B_Si–B_Si", "charge": -1, "spin_S": "1/2", "method": "Every coupling is calculated by DFT, and not measured, in the plane-wave PAW program VASP 6.6.1 (a patched build), with the tensors as in Szász, Hornos, Marsman and Gali (Phys. Rev. B 88, 075202). Each is under its method's name: the screened hybrid HSE06; DD-PBE0, an unscreened hybrid with a share of 1/ε∞ = 0.417 of exact exchange (with ε∞ from r²SCAN in our DFT code); the meta-GGA r²SCAN; or the GGA PBEsol. With less exact exchange a trapped carrier tends to spread further. The cell has 144 sites, on r²SCAN's lattice from our DFT code, with the Γ point alone, a cutoff of 400 eV and the PAW files B, O and Si_GW. The starting structure and the spin came from an earlier search over sites, shapes and spins, in r²SCAN and HSE06 in our DFT code. HSE06 relaxed it at that spin, aiming at forces under 0.05 eV/Å. Each method was then made self-consistent at that one structure and spin, from HSE06's orbitals. The contact term includes VASP's perturbative term for the core's polarisation at B and O, which VASP finds with a GGA's potential in every method. It leaves out the frozen core's polarisation at Si. The calculation is scalar-relativistic, with no spin–orbit coupling, and so has no g shift and no orbital term. It has no vibrations either. Nuclear spins, moments and abundances are from EasySpin's table, after Stone (IAEA INDC(NDS)-0658 and 0650).", "lab_check": "For nuclei other than transition-metal guests' own, the method passed its check against 73 measured couplings of 45 centres: HSE06's median error in a coupling's size was 7%, with 65 within 30%. DD-PBE0's was 7%, r²SCAN's 10% and PBEsol's 19%. HSE06's median error in 16 measured quadrupole couplings' sizes was 8%, and 58 of 71 centres had the point group of their source's model. Signs weren't checked, and many of the measured values were read from abstracts or from others' tables. Another 8 measured centres have no finished calculation.", "known_error": "In tests in HSE06 on a few centres, the largest coupling of the atom with the most spin changed by up to 7% in a cell twice as large (5 centres, in SiC, AlN, Si₃N₄ and HfO₂), by up to 3% with a higher cutoff and finer grids (9 centres), and by under 1% when relaxed further (10). In the first two of those tests, weaker couplings changed by up to 11% and 6%. All of those were at the Γ point. For five more centres in smaller cells of InGaZnO₄, In₂O₃ and ZnO, three of them at a mean-value point, the higher cutoff and finer grids changed none by over 4%. In narrower gaps the spin reaches further, and the errors are larger: for Se⁺ in Si, in PBEsol, 512 sites on a mesh changed the nearest Si's coupling by about 20%, and a weaker one by over a factor of two. Each PAW file was tested on a few small radicals or free ions, against all-electron X2C in PySCF in the same functional, with the coupling's operator by our own code. Each isotope below has VASP's error in a for the worst test with s-like spin, and for the worst with pure p or d spin, whose a comes from polarisation alone, where there was such a test. Those errors are percentages of the all-electron HSE06 value, and a positive one lies on the side away from zero. With p or d spin, much of r²SCAN's and PBEsol's difference from HSE06 in a is this error in the core's treatment, so b and the atoms' spins compare the functionals more fairly. The field gradients weren't tested in that way. Quadrupole couplings of B, Zn, Ga, Ge and In may be somewhat off. Searching 61 defects again, with three times the random moves, found a lower state at 7 of their 183 stable charges (4%).", "definitions": "Couplings are for H = S·A·I, with the state's whole spin S, and include the sign of the isotope's magnetic moment. The isotropic part a is the contact term. The axial part b is half of the dipolar principal value of largest size, so an axial tensor has a + 2b along its axis and a − b across it. At g = 2, 28.0 MHz splits a line by 1 mT. Vzz is the electric field gradient's principal value of largest size, and η is |Vxx − Vyy|/|Vzz|. In the methods other than HSE06, b and Vzz are from the principal values whose axes lie nearest to HSE06's. An atom's spin is the net spin, in electrons, of all the space that is nearer to it than to any other atom, so a vacancy's is shared among its neighbours. The parts by angular momentum are those within its PAW sphere, which misses much of a diffuse orbital and can take in some of a neighbour's. Places are in Å from the defect's middle. They and the axes are in the Cartesian frame of the primitive cell below. A small v is a vacancy.", "structure_in_HSE06": {"in_words": "One B lies on a 4-fold site of Si, with 4 O at 1.43 to 1.59 Å. One B lies on a 4-fold site of Si, with 4 O at 1.42 to 1.61 Å. Those two atoms are 3.03 Å apart.", "atoms_as_element_x_y_z_spin": ["B -1.22 0.11 -0.89 -0.01", "B 1.22 -0.11 0.89 -0.01", "O 0.77 -1.33 1.47 0.00", "O 2.44 -0.34 0.16 0.03", "O -2.08 -0.33 0.17 0.01", "O -0.98 -0.89 -1.88 0.06", "O -1.65 1.36 -1.48 0.00", "O 1.26 0.98 1.82 0.03", "O 0.20 0.40 -0.25 0.88"]}, "spin_on_all_atoms_by_element": {"HSE06": {"B": -0.02, "O": 1.02, "Si": 0.0}, "DD-PBE0": {"B": -0.02, "O": 1.02, "Si": 0.0}, "r²SCAN": {"B": -0.03, "O": 1.02, "Si": 0.0}, "PBEsol": {"B": -0.02, "O": 1.01, "Si": 0.01}}, "isotopes": {"¹¹B": {"I": "3/2", "γ/2π_MHz/T": 13.663, "Q_barn": 0.04059, "natural_abundance_percent": 80.1, "tests_on_radicals": {"with s-like spin": {"all_electron_a_in_HSE06_MHz": 375, "VASP's_error_percent": {"HSE06": 1, "r²SCAN": 2, "PBEsol": 4}}, "with pure p spin": {"all_electron_a_in_HSE06_MHz": -22.0, "VASP's_error_percent": {"HSE06": 99, "r²SCAN": -81, "PBEsol": 5}}, "VASP's_error_in_b_in_HSE06_percent": 2}}, "¹⁷O": {"I": "5/2", "γ/2π_MHz/T": -5.774, "Q_barn": -0.0256, "natural_abundance_percent": 0.038, "tests_on_radicals": {"with s-like spin": {"all_electron_a_in_HSE06_MHz": -275, "VASP's_error_percent": {"HSE06": 3, "r²SCAN": 15, "PBEsol": 6}}, "with pure p spin": {"all_electron_a_in_HSE06_MHz": -58.8, "VASP's_error_percent": {"HSE06": 5, "r²SCAN": 69, "PBEsol": 19}}, "VASP's_error_in_b_in_HSE06_percent": 2}}, "²⁹Si": {"I": "1/2", "γ/2π_MHz/T": -8.465, "natural_abundance_percent": 4.6832, "tests_on_radicals": {"with s-like spin": {"all_electron_a_in_HSE06_MHz": -416, "VASP's_error_percent": {"HSE06": 1, "r²SCAN": -5, "PBEsol": 2}}, "with pure p spin": {"all_electron_a_in_HSE06_MHz": -145, "VASP's_error_percent": {"HSE06": 3, "r²SCAN": -15, "PBEsol": 8}}, "VASP's_error_in_b_in_HSE06_percent": -1}}}, "about_the_shells": "No symmetry was imposed on the runs. The approximate point group has those of the crystal's operations that keep the nearby atoms within 0.07 Å (0.2 Å in a flexible network, if its bonds match), and the main spins and their couplings within 15%, in HSE06 or on a mesh if one was run. Spins and tensors are averaged over it, since the supercell and its k-point often have less symmetry than the defect. Where they split like nuclei by more than that, the group found is too low. A shell is the nuclei of one element that lie about as far from the defect's middle and whose principal values match within about 5% of the largest, by symmetry or by chance. Its values are their mean, and its place, neighbours and axis are those of one of them. Only the defect's own atoms, those with the most spin and the most strongly coupled are given, and none that lies nearly as close to the defect's image in the next cell. The values are for one frozen structure, whose spin can be gathered on fewer atoms than ESR finds. A real centre that hops or tunnels between like distortions shows their average, and one on another of the host's sites may differ.", "approximate_point_group": "C1", "shells": [{"nucleus": "¹¹B", "count": 1, "role": "the defect's own", "place_Å": "-1.22 0.11 -0.89", "from_the_nearest_atom_with_the_most_spin_Å": 1.59, "neighbours": "4 O at 1.43 to 1.59 Å", "spin_on_each_atom": {"HSE06": -0.011, "DD-PBE0": -0.012, "r²SCAN": -0.014, "PBEsol": -0.01}, "spin_in_its_sphere_in_HSE06": {"s": -0.004, "p": -0.012}, "isotropic_a_MHz": {"HSE06": -15.8, "DD-PBE0": -17.1, "r²SCAN": -17.5, "PBEsol": -13.2}, "core's_part_of_a_in_HSE06_MHz": 1.72, "axial_b_MHz": {"HSE06": 3.27, "DD-PBE0": 3.44, "r²SCAN": 2.89, "PBEsol": 2.57}, "principal_values_in_HSE06_MHz": [-19.9, -18.2, -9.27], "axis_of_b_in_HSE06": "0.89 0.21 0.41", "quadrupole_coupling_eQVzz/h_MHz": {"HSE06": 1.13, "DD-PBE0": 1.23, "r²SCAN": 1.07, "PBEsol": 0.86}, "η_in_HSE06": 0.22}, {"nucleus": "¹¹B", "count": 1, "role": "the defect's own", "place_Å": "1.22 -0.11 0.89", "from_the_nearest_atom_with_the_most_spin_Å": 1.61, "neighbours": "4 O at 1.42 to 1.61 Å", "spin_on_each_atom": {"HSE06": -0.011, "DD-PBE0": -0.011, "r²SCAN": -0.013, "PBEsol": -0.01}, "spin_in_its_sphere_in_HSE06": {"s": -0.003, "p": -0.011}, "isotropic_a_MHz": {"HSE06": -13.8, "DD-PBE0": -14.7, "r²SCAN": -15.4, "PBEsol": -12.5}, "core's_part_of_a_in_HSE06_MHz": 1.54, "axial_b_MHz": {"HSE06": 3.07, "DD-PBE0": 3.23, "r²SCAN": 2.69, "PBEsol": 2.38}, "principal_values_in_HSE06_MHz": [-17.5, -16.2, -7.62], "axis_of_b_in_HSE06": "0.64 -0.32 0.70", "quadrupole_coupling_eQVzz/h_MHz": {"HSE06": 1.33, "DD-PBE0": 1.44, "r²SCAN": 1.27, "PBEsol": 1.03}, "η_in_HSE06": 0.28}, {"nucleus": "¹⁷O", "count": 1, "role": "the one with the most spin in HSE06", "place_Å": "0.20 0.40 -0.25", "neighbours": "2 B at 1.59 to 1.61 Å", "spin_on_each_atom": {"HSE06": 0.884, "DD-PBE0": 0.929, "r²SCAN": 0.836, "PBEsol": 0.727}, "spin_in_its_sphere_in_HSE06": {"s": 0.014, "p": 0.712}, "isotropic_a_MHz": {"HSE06": -63.1, "DD-PBE0": -78.9, "r²SCAN": -113, "PBEsol": -34.7}, "core's_part_of_a_in_HSE06_MHz": 113, "axial_b_MHz": {"HSE06": -135, "DD-PBE0": -140, "r²SCAN": -129, "PBEsol": -111}, "principal_values_in_HSE06_MHz": [-333, 72.7, 70.6], "axis_of_b_in_HSE06": "-0.37 0.67 0.64", "quadrupole_coupling_eQVzz/h_MHz": {"HSE06": -13.3, "DD-PBE0": -14.1, "r²SCAN": -12.3, "PBEsol": -9.85}, "η_in_HSE06": 0.89}, {"nucleus": "¹⁷O", "count": 1, "place_Å": "1.26 0.98 1.82", "from_the_nearest_atom_with_the_most_spin_Å": 2.39, "neighbours": "1 B at 1.44 Å and 1 Si at 1.60 Å", "spin_on_each_atom": {"HSE06": 0.032, "DD-PBE0": 0.022, "r²SCAN": 0.044, "PBEsol": 0.066}, "spin_in_its_sphere_in_HSE06": {"s": 0.002, "p": 0.028}, "isotropic_a_MHz": {"HSE06": -15.2, "DD-PBE0": -15.3, "r²SCAN": -17.2, "PBEsol": -13.1}, "core's_part_of_a_in_HSE06_MHz": 4.5, "axial_b_MHz": {"HSE06": -6.03, "DD-PBE0": -4.48, "r²SCAN": -7.92, "PBEsol": -10.9}, "principal_values_in_HSE06_MHz": [-27.3, -9.4, -9.02], "axis_of_b_in_HSE06": "0.64 -0.22 0.74", "quadrupole_coupling_eQVzz/h_MHz": {"HSE06": -6.5, "DD-PBE0": -6.68, "r²SCAN": -6.1, "PBEsol": -5.8}, "η_in_HSE06": 0.2}, {"nucleus": "¹⁷O", "count": 1, "place_Å": "-0.98 -0.89 -1.88", "from_the_nearest_atom_with_the_most_spin_Å": 2.39, "neighbours": "1 B at 1.43 Å and 1 Si at 1.59 Å", "spin_on_each_atom": {"HSE06": 0.056, "DD-PBE0": 0.04, "r²SCAN": 0.071, "PBEsol": 0.095}, "spin_in_its_sphere_in_HSE06": {"s": 0.001, "p": 0.05}, "isotropic_a_MHz": {"HSE06": -5.86, "DD-PBE0": -8.53, "r²SCAN": -7.99, "PBEsol": -1.61}, "core's_part_of_a_in_HSE06_MHz": 8.42, "axial_b_MHz": {"HSE06": -10.4, "DD-PBE0": -7.98, "r²SCAN": -13.0, "PBEsol": -15.9}, "principal_values_in_HSE06_MHz": [-26.8, 4.64, 4.53], "axis_of_b_in_HSE06": "0.79 0.33 0.51", "quadrupole_coupling_eQVzz/h_MHz": {"HSE06": -6.47, "DD-PBE0": -6.7, "r²SCAN": -6.04, "PBEsol": -5.77}, "η_in_HSE06": 0.39}, {"nucleus": "¹⁷O", "count": 1, "place_Å": "2.44 -0.34 0.16", "from_the_nearest_atom_with_the_most_spin_Å": 2.4, "neighbours": "1 B at 1.43 Å and 1 Si at 1.59 Å", "spin_on_each_atom": {"HSE06": 0.03, "DD-PBE0": 0.021, "r²SCAN": 0.041, "PBEsol": 0.06}, "spin_in_its_sphere_in_HSE06": {"s": 0.001, "p": 0.027}, "isotropic_a_MHz": {"HSE06": -4.31, "DD-PBE0": -5.36, "r²SCAN": -5.58, "PBEsol": -2.29}, "core's_part_of_a_in_HSE06_MHz": 4.53, "axial_b_MHz": {"HSE06": -5.87, "DD-PBE0": -4.4, "r²SCAN": -7.66, "PBEsol": -10.1}, "principal_values_in_HSE06_MHz": [-16.0, 1.79, 1.32], "axis_of_b_in_HSE06": "0.81 -0.07 0.58", "quadrupole_coupling_eQVzz/h_MHz": {"HSE06": -6.43, "DD-PBE0": -6.6, "r²SCAN": -6.06, "PBEsol": -5.84}, "η_in_HSE06": 0.21}, {"nucleus": "²⁹Si", "count": 1, "place_Å": "-0.17 -2.02 -2.64", "from_the_nearest_atom_with_the_most_spin_Å": 3.42, "neighbours": "4 O at 1.59 to 1.63 Å", "spin_on_each_atom": {"HSE06": 0.0, "DD-PBE0": 0.0, "r²SCAN": 0.0, "PBEsol": 0.001}, "spin_in_its_sphere_in_HSE06": {"d": 0.001}, "isotropic_a_MHz": {"HSE06": 2.61, "DD-PBE0": 2.25, "r²SCAN": 3.38, "PBEsol": 3.34}, "axial_b_MHz": {"HSE06": -0.38, "DD-PBE0": -0.35, "r²SCAN": -0.43, "PBEsol": -0.54}, "principal_values_in_HSE06_MHz": [3.21, 2.77, 1.86], "axis_of_b_in_HSE06": "0.20 0.68 0.70"}, {"nucleus": "²⁹Si", "count": 1, "place_Å": "2.20 2.06 2.54", "from_the_nearest_atom_with_the_most_spin_Å": 3.81, "neighbours": "4 O at 1.60 to 1.63 Å", "spin_on_each_atom": {"HSE06": 0.001, "DD-PBE0": 0.001, "r²SCAN": 0.002, "PBEsol": 0.002}, "spin_in_its_sphere_in_HSE06": {"p": 0.001, "d": 0.001}, "isotropic_a_MHz": {"HSE06": -1.73, "DD-PBE0": -1.76, "r²SCAN": -1.16, "PBEsol": -0.2}, "axial_b_MHz": {"HSE06": -0.57, "DD-PBE0": -0.5, "r²SCAN": -0.61, "PBEsol": -0.66}, "principal_values_in_HSE06_MHz": [-2.86, -1.27, -1.06], "axis_of_b_in_HSE06": "0.46 0.80 0.39"}], "agreement_between_methods": {"about": "Each is against HSE06. The overlap is 1 − Σ|s − s′|/Σ(|s| + |s′|) over all atoms, and is 1 where their spins are the same. The counts and the mean are over the shells above that have a principal value of 5 MHz or more in HSE06, and the mean is of the changes' sizes, in the principal value whose axis lies nearest to that of HSE06's largest.", "DD-PBE0": {"overlap_of_the_atoms'_spins": 0.96, "shells_with_the_same_sign_of_a": "6 of 6", "same_strongest_shell": true, "mean_change_in_the_largest_principal_value_percent": 9}, "r²SCAN": {"overlap_of_the_atoms'_spins": 0.95, "shells_with_the_same_sign_of_a": "6 of 6", "same_strongest_shell": true, "mean_change_in_the_largest_principal_value_percent": 17}, "PBEsol": {"overlap_of_the_atoms'_spins": 0.85, "shells_with_the_same_sign_of_a": "6 of 6", "same_strongest_shell": true, "mean_change_in_the_largest_principal_value_percent": 23}}, "host_crystal": {"space_group": "P3_221", "primitive_cell_Å": ["4.9192 0.0000 0.0000", "-2.4596 4.2602 0.0000", "0.0000 0.0000 5.4160"], "supercell_matrix": [[-2, 1, 0], [-2, -3, 0], [2, 1, 2]], "nearest_image_Å": 13}, "run_times": ["a rough start in PBEsol or PBEsol+U, an HSE06 relaxation, and the couplings in HSE06 and then in the three other methods, in VASP (144 atoms): 2,163 s on 16 vCPUs (Intel Xeon)."]}